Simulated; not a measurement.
{"formula": "NH4La(SO4)2", "space_group": "P2_1/m", "property": "infrared spectrum", "method": {"name": "r²SCAN, from the harmonic vibrations at Γ and the Born charges", "program": "dft", "known_error": "In our tests of r²SCAN on 200 measured infrared and Raman lines of 41 crystals, half of the frequencies were within 1.6% and nine in ten within 7%, soft ones worst, but no intensity was compared with a measurement."}, "notes": ["By symmetry, the optical modes are 29Ag + 19Bg, seen in Raman spectra alone; and 18Au + 27Bu, seen in infrared spectra alone.", "Only a few kinds of bond are examined in naming a mode's motion, so it may also stretch others.", "The lines are at their harmonic, transverse frequencies, and a negative one is imaginary. Stability away from Γ wasn't calculated. Intensities are areas, averaged over directions and for a mole of the formula as it's written. A relative one has the largest as 100, and is null where symmetry forbids the line. Brackets give the direction of the field that is absorbed. Only the main shares of the kinetic energy are given.", "Harmonic stretches of bonds to H lie several per cent above the real ones.", "The remaining notes are on the crystal's structure and ground state.", "The gap in r²SCAN is typically 20 to 30% too narrow, by our tests."], "caution": "Some of these results are doubtful; see the notes after them.", "values": {"infrared_active_lines": 45, "strongest_line_cm-1": null, "as_calculated_for_the_unstable_structure": {"strongest_line_cm-1": 1125, "its_intensity_km_per_mol": 2206, "total_intensity_km_per_mol": 11626, "highest_polar_longitudinal_frequency_cm-1": 3468, "lines": [{"frequency_cm-1": -104, "symmetry": "Au (∥ b)", "relative_intensity": 0, "raman_active": false, "kinetic_energy": "H 56%, O 42%", "motion": "turns NH₄ groups"}, {"frequency_cm-1": -94, "symmetry": "Bg", "relative_intensity": null, "raman_active": true, "kinetic_energy": "O 50%, H 47%"}, {"frequency_cm-1": 47, "symmetry": "Au (∥ b)", "relative_intensity": 5, "raman_active": false, "kinetic_energy": "O 62%, La 17%", "motion": "stretches La–O"}, {"frequency_cm-1": 48, "symmetry": "Bg", "relative_intensity": null, "raman_active": true, "kinetic_energy": "La 45%, O 43%"}, {"frequency_cm-1": 78, "symmetry": "Ag", "relative_intensity": null, "raman_active": true, "kinetic_energy": "La 61%, O 24%"}, {"frequency_cm-1": 83, "symmetry": "Bg", "relative_intensity": null, "raman_active": true, "kinetic_energy": "O 80%", "motion": "turns SO₄ groups"}, {"frequency_cm-1": 88, "symmetry": "Bg", "relative_intensity": null, "raman_active": true, "kinetic_energy": "O 72%", "motion": "turns SO₄ groups"}, {"frequency_cm-1": 94, "symmetry": "Bu (⊥ b)", "relative_intensity": 2, "raman_active": false, "kinetic_energy": "O 62%, S 16%"}, {"frequency_cm-1": 98, "symmetry": "Ag", "relative_intensity": null, "raman_active": true, "kinetic_energy": "O 57%"}, {"frequency_cm-1": 98, "symmetry": "Au (∥ b)", "relative_intensity": 0, "raman_active": false, "kinetic_energy": "O 68%, H 22%", "motion": "turns SO₄ groups"}, {"frequency_cm-1": 113, "symmetry": "Ag", "relative_intensity": null, "raman_active": true, "kinetic_energy": "O 56%, La 29%"}, {"frequency_cm-1": 113, "symmetry": "Au (∥ b)", "relative_intensity": 1, "raman_active": false, "kinetic_energy": "O 80%"}, {"frequency_cm-1": 117, "symmetry": "Bg", "relative_intensity": null, "raman_active": true, "kinetic_energy": "O 46%, La 30%"}, {"frequency_cm-1": 119, "symmetry": "Bu (⊥ b)", "relative_intensity": 5, "raman_active": false, "kinetic_energy": "O 43%, N 31%, S 16%"}, {"frequency_cm-1": 133, "symmetry": "Au (∥ b)", "relative_intensity": 0, "raman_active": false, "kinetic_energy": "O 45%, N 28%"}, {"frequency_cm-1": 134, "symmetry": "Ag", "relative_intensity": null, "raman_active": true, "kinetic_energy": "N 38%, O 24%"}, {"frequency_cm-1": 137, "symmetry": "Bg", "relative_intensity": null, "raman_active": true, "kinetic_energy": "O 57%, N 25%"}, {"frequency_cm-1": 139, "symmetry": "Bg", "relative_intensity": null, "raman_active": true, "kinetic_energy": "O 50%, N 23%, H 20%"}, {"frequency_cm-1": 140, "symmetry": "Bu (⊥ b)", "relative_intensity": 1, "raman_active": false, "kinetic_energy": "O 42%, N 38%"}, {"frequency_cm-1": 156, "symmetry": "Ag", "relative_intensity": null, "raman_active": true, "kinetic_energy": "O 53%, N 19%, S 19%", "motion": "shifts SO₄ groups"}, {"frequency_cm-1": 158, "symmetry": "Au (∥ b)", "relative_intensity": 2, "raman_active": false, "kinetic_energy": "O 72%", "motion": "turns SO₄ groups"}, {"frequency_cm-1": 162, "symmetry": "Ag", "relative_intensity": null, "raman_active": true, "kinetic_energy": "O 85%", "motion": "turns SO₄ groups"}, {"frequency_cm-1": 164, "symmetry": "Bu (⊥ b)", "relative_intensity": 2, "raman_active": false, "kinetic_energy": "O 83%", "motion": "turns SO₄ groups"}, {"frequency_cm-1": 170, "symmetry": "Bu (⊥ b)", "relative_intensity": 15, "raman_active": false, "kinetic_energy": "La 52%, O 37%", "motion": "stretches La–O"}, {"frequency_cm-1": 182, "symmetry": "Au (∥ b)", "relative_intensity": 2, "raman_active": false, "kinetic_energy": "O 65%, H 21%"}, {"frequency_cm-1": 183, "symmetry": "Ag", "relative_intensity": null, "raman_active": true, "kinetic_energy": "O 62%, S 29%", "motion": "shifts SO₄ groups"}, {"frequency_cm-1": 190, "symmetry": "Bu (⊥ b)", "relative_intensity": 14, "raman_active": false, "kinetic_energy": "O 46%, La 42%", "motion": "stretches La–O"}, {"frequency_cm-1": 190, "symmetry": "Ag", "relative_intensity": null, "raman_active": true, "kinetic_energy": "O 57%, La 25%, S 17%", "motion": "shifts SO₄ groups"}, {"frequency_cm-1": 200, "symmetry": "Bg", "relative_intensity": null, "raman_active": true, "kinetic_energy": "O 67%, N 15%"}, {"frequency_cm-1": 203, "symmetry": "Au (∥ b)", "relative_intensity": 8, "raman_active": false, "kinetic_energy": "O 47%, N 31%, H 18%"}, {"frequency_cm-1": 206, "symmetry": "Bu (⊥ b)", "relative_intensity": 0, "raman_active": false, "kinetic_energy": "O 58%, S 30%", "motion": "shifts SO₄ groups"}, {"frequency_cm-1": 212, "symmetry": "Ag", "relative_intensity": null, "raman_active": true, "kinetic_energy": "N 39%, O 23%, La 18%"}, {"frequency_cm-1": 214, "symmetry": "Bg", "relative_intensity": null, "raman_active": true, "kinetic_energy": "O 58%, H 21%"}, {"frequency_cm-1": 216, "symmetry": "Bu (⊥ b)", "relative_intensity": 9, "raman_active": false, "kinetic_energy": "N 50%, O 29%, H 15%", "motion": "shifts NH₄ groups"}, {"frequency_cm-1": 227, "symmetry": "Ag", "relative_intensity": null, "raman_active": true, "kinetic_energy": "La 31%, O 31%, N 24%"}, {"frequency_cm-1": 247, "symmetry": "Bg", "relative_intensity": null, "raman_active": true, "kinetic_energy": "H 80%, O 18%", "motion": "turns NH₄ groups"}, {"frequency_cm-1": 256, "symmetry": "Au (∥ b)", "relative_intensity": 4, "raman_active": false, "kinetic_energy": "H 72%, O 26%", "motion": "turns NH₄ groups"}, {"frequency_cm-1": 320, "symmetry": "Ag", "relative_intensity": null, "raman_active": true, "kinetic_energy": "H 93%", "motion": "turns NH₄ groups"}, {"frequency_cm-1": 323, "symmetry": "Bu (⊥ b)", "relative_intensity": 0, "raman_active": false, "kinetic_energy": "H 93%", "motion": "turns NH₄ groups"}, {"frequency_cm-1": 423, "symmetry": "Au (∥ b)", "relative_intensity": 0, "raman_active": false, "kinetic_energy": "O 100%", "motion": "bends SO₄ groups"}, {"frequency_cm-1": 429, "symmetry": "Ag", "relative_intensity": null, "raman_active": true, "kinetic_energy": "O 98%", "motion": "bends SO₄ groups"}, {"frequency_cm-1": 430, "symmetry": "Bu (⊥ b)", "relative_intensity": 0, "raman_active": false, "kinetic_energy": "O 99%", "motion": "bends SO₄ groups"}, {"frequency_cm-1": 441, "symmetry": "Ag", "relative_intensity": null, "raman_active": true, "kinetic_energy": "O 98%", "motion": "bends SO₄ groups"}, {"frequency_cm-1": 446, "symmetry": "Bg", "relative_intensity": null, "raman_active": true, "kinetic_energy": "O 100%", "motion": "bends SO₄ groups"}, {"frequency_cm-1": 453, "symmetry": "Bg", "relative_intensity": null, "raman_active": true, "kinetic_energy": "O 100%", "motion": "bends SO₄ groups"}, {"frequency_cm-1": 457, "symmetry": "Bu (⊥ b)", "relative_intensity": 0, "raman_active": false, "kinetic_energy": "O 98%", "motion": "bends SO₄ groups"}, {"frequency_cm-1": 459, "symmetry": "Au (∥ b)", "relative_intensity": 0, "raman_active": false, "kinetic_energy": "O 100%", "motion": "bends SO₄ groups"}, {"frequency_cm-1": 591, "symmetry": "Bu (⊥ b)", "relative_intensity": 4, "raman_active": false, "kinetic_energy": "O 73%, S 26%", "motion": "bends SO₄ groups"}, {"frequency_cm-1": 592, "symmetry": "Au (∥ b)", "relative_intensity": 5, "raman_active": false, "kinetic_energy": "O 74%, S 25%", "motion": "bends SO₄ groups"}, {"frequency_cm-1": 596, "symmetry": "Ag", "relative_intensity": null, "raman_active": true, "kinetic_energy": "O 75%, S 25%", "motion": "bends SO₄ groups"}, {"frequency_cm-1": 599, "symmetry": "Bu (⊥ b)", "relative_intensity": 2, "raman_active": false, "kinetic_energy": "O 76%, S 23%", "motion": "bends SO₄ groups"}, {"frequency_cm-1": 607, "symmetry": "Bg", "relative_intensity": null, "raman_active": true, "kinetic_energy": "O 77%, S 23%", "motion": "bends SO₄ groups"}, {"frequency_cm-1": 611, "symmetry": "Ag", "relative_intensity": null, "raman_active": true, "kinetic_energy": "O 79%, S 21%", "motion": "bends SO₄ groups"}, {"frequency_cm-1": 616, "symmetry": "Bu (⊥ b)", "relative_intensity": 4, "raman_active": false, "kinetic_energy": "O 71%, S 29%", "motion": "bends SO₄ groups"}, {"frequency_cm-1": 616, "symmetry": "Au (∥ b)", "relative_intensity": 3, "raman_active": false, "kinetic_energy": "O 71%, S 28%", "motion": "bends SO₄ groups"}, {"frequency_cm-1": 620, "symmetry": "Ag", "relative_intensity": null, "raman_active": true, "kinetic_energy": "O 76%, S 23%", "motion": "bends SO₄ groups"}, {"frequency_cm-1": 621, "symmetry": "Bg", "relative_intensity": null, "raman_active": true, "kinetic_energy": "O 73%, S 26%", "motion": "bends SO₄ groups"}, {"frequency_cm-1": 637, "symmetry": "Bu (⊥ b)", "relative_intensity": 3, "raman_active": false, "kinetic_energy": "O 80%, S 19%", "motion": "bends SO₄ groups"}, {"frequency_cm-1": 639, "symmetry": "Ag", "relative_intensity": null, "raman_active": true, "kinetic_energy": "O 78%, S 21%", "motion": "bends SO₄ groups"}, {"frequency_cm-1": 985, "symmetry": "Bu (⊥ b)", "relative_intensity": 4, "raman_active": false, "kinetic_energy": "O 97%", "motion": "stretches S–O symmetrically"}, {"frequency_cm-1": 987, "symmetry": "Ag", "relative_intensity": null, "raman_active": true, "kinetic_energy": "O 96%", "motion": "stretches S–O symmetrically"}, {"frequency_cm-1": 1031, "symmetry": "Bu (⊥ b)", "relative_intensity": 0, "raman_active": false, "kinetic_energy": "O 98%", "motion": "stretches S–O symmetrically"}, {"frequency_cm-1": 1036, "symmetry": "Ag", "relative_intensity": null, "raman_active": true, "kinetic_energy": "O 97%", "motion": "stretches S–O symmetrically"}, {"frequency_cm-1": 1063, "symmetry": "Ag", "relative_intensity": null, "raman_active": true, "kinetic_energy": "O 61%, S 38%", "motion": "stretches S–O antisymmetrically"}, {"frequency_cm-1": 1070, "symmetry": "Bu (⊥ b)", "relative_intensity": 53, "raman_active": false, "kinetic_energy": "O 57%, S 42%", "motion": "stretches S–O antisymmetrically"}, {"frequency_cm-1": 1092, "symmetry": "Au (∥ b)", "relative_intensity": 49, "raman_active": false, "kinetic_energy": "O 57%, S 43%", "motion": "stretches S–O antisymmetrically"}, {"frequency_cm-1": 1098, "symmetry": "Au (∥ b)", "relative_intensity": 57, "raman_active": false, "kinetic_energy": "O 54%, S 45%", "motion": "stretches S–O antisymmetrically"}, {"frequency_cm-1": 1101, "symmetry": "Bu (⊥ b)", "relative_intensity": 38, "raman_active": false, "kinetic_energy": "O 57%, S 42%", "motion": "stretches S–O antisymmetrically"}, {"frequency_cm-1": 1105, "symmetry": "Bg", "relative_intensity": null, "raman_active": true, "kinetic_energy": "O 55%, S 44%", "motion": "stretches S–O antisymmetrically"}, {"frequency_cm-1": 1105, "symmetry": "Ag", "relative_intensity": null, "raman_active": true, "kinetic_energy": "O 56%, S 44%", "motion": "stretches S–O antisymmetrically"}, {"frequency_cm-1": 1109, "symmetry": "Ag", "relative_intensity": null, "raman_active": true, "kinetic_energy": "O 56%, S 44%", "motion": "stretches S–O antisymmetrically"}, {"frequency_cm-1": 1114, "symmetry": "Bg", "relative_intensity": null, "raman_active": true, "kinetic_energy": "O 54%, S 46%", "motion": "stretches S–O antisymmetrically"}, {"frequency_cm-1": 1125, "symmetry": "Bu (⊥ b)", "relative_intensity": 100, "raman_active": false, "kinetic_energy": "O 58%, S 42%", "motion": "stretches S–O antisymmetrically"}, {"frequency_cm-1": 1163, "symmetry": "Ag", "relative_intensity": null, "raman_active": true, "kinetic_energy": "O 56%, S 44%", "motion": "stretches S–O antisymmetrically"}, {"frequency_cm-1": 1228, "symmetry": "Bu (⊥ b)", "relative_intensity": 12, "raman_active": false, "kinetic_energy": "O 56%, S 40%", "motion": "stretches S–O antisymmetrically"}, {"frequency_cm-1": 1440, "symmetry": "Ag", "relative_intensity": null, "raman_active": true, "kinetic_energy": "H 86%", "motion": "bends NH₄ groups"}, {"frequency_cm-1": 1451, "symmetry": "Au (∥ b)", "relative_intensity": 9, "raman_active": false, "kinetic_energy": "H 86%", "motion": "bends NH₄ groups"}, {"frequency_cm-1": 1454, "symmetry": "Bg", "relative_intensity": null, "raman_active": true, "kinetic_energy": "H 86%", "motion": "bends NH₄ groups"}, {"frequency_cm-1": 1464, "symmetry": "Bu (⊥ b)", "relative_intensity": 12, "raman_active": false, "kinetic_energy": "H 84%", "motion": "bends NH₄ groups"}, {"frequency_cm-1": 1480, "symmetry": "Bu (⊥ b)", "relative_intensity": 12, "raman_active": false, "kinetic_energy": "H 85%", "motion": "bends NH₄ groups"}, {"frequency_cm-1": 1484, "symmetry": "Ag", "relative_intensity": null, "raman_active": true, "kinetic_energy": "H 86%", "motion": "bends NH₄ groups"}, {"frequency_cm-1": 1694, "symmetry": "Bg", "relative_intensity": null, "raman_active": true, "kinetic_energy": "H 100%", "motion": "bends NH₄ groups"}, {"frequency_cm-1": 1698, "symmetry": "Au (∥ b)", "relative_intensity": 0, "raman_active": false, "kinetic_energy": "H 100%", "motion": "bends NH₄ groups"}, {"frequency_cm-1": 1729, "symmetry": "Ag", "relative_intensity": null, "raman_active": true, "kinetic_energy": "H 100%", "motion": "bends NH₄ groups"}, {"frequency_cm-1": 1729, "symmetry": "Bu (⊥ b)", "relative_intensity": 0, "raman_active": false, "kinetic_energy": "H 100%", "motion": "bends NH₄ groups"}, {"frequency_cm-1": 3201, "symmetry": "Ag", "relative_intensity": null, "raman_active": true, "kinetic_energy": "H 94%", "motion": "stretches N–H"}, {"frequency_cm-1": 3203, "symmetry": "Bu (⊥ b)", "relative_intensity": 44, "raman_active": false, "kinetic_energy": "H 94%", "motion": "stretches N–H"}, {"frequency_cm-1": 3397, "symmetry": "Ag", "relative_intensity": null, "raman_active": true, "kinetic_energy": "H 97%", "motion": "stretches N–H"}, {"frequency_cm-1": 3397, "symmetry": "Bu (⊥ b)", "relative_intensity": 12, "raman_active": false, "kinetic_energy": "H 97%", "motion": "stretches N–H"}, {"frequency_cm-1": 3457, "symmetry": "Au (∥ b)", "relative_intensity": 13, "raman_active": false, "kinetic_energy": "H 92%", "motion": "stretches N–H antisymmetrically"}, {"frequency_cm-1": 3462, "symmetry": "Bg", "relative_intensity": null, "raman_active": true, "kinetic_energy": "H 92%", "motion": "stretches N–H antisymmetrically"}, {"frequency_cm-1": 3463, "symmetry": "Bu (⊥ b)", "relative_intensity": 16, "raman_active": false, "kinetic_energy": "H 92%", "motion": "stretches N–H antisymmetrically"}, {"frequency_cm-1": 3466, "symmetry": "Ag", "relative_intensity": null, "raman_active": true, "kinetic_energy": "H 92%", "motion": "stretches N–H antisymmetrically"}]}}, "structure": {"cell": {"a": 7.118, "b": 5.442, "c": 9.283, "beta": 98.46}, "sites": [["N", "2e", 0.1899, 0.25, 0.2043], ["H", "2e", 0.182, 0.25, 0.3134], ["H", "2e", 0.3306, 0.25, 0.1886], ["H", "4f", 0.1221, 0.0982, 0.1571], ["La", "2e", 0.2992, 0.25, 0.726], ["S", "2e", 0.6943, 0.25, 0.0702], ["S", "2e", 0.7768, 0.25, 0.5675], ["O", "2e", 0.566, 0.25, 0.9316], ["O", "2e", 0.5866, 0.25, 0.1972], ["O", "2e", 0.5962, 0.25, 0.6276], ["O", "2e", 0.9364, 0.25, 0.6894], ["O", "4f", 0.1852, 0.5268, 0.9178], ["O", "4f", 0.2127, 0.5267, 0.521]], "relaxed_in": "r²SCAN", "starting_structure": "a calculated one from the Materials Project"}, "ground_state": {"method": "r²SCAN", "program": "dft", "energy_above_hull_meV_per_atom": 0, "magnetic_order": "none"}, "notes_on_the_results": {"notes": ["No line or strength counts as a value, since the structure is unstable.", "The Born charges, as means over directions and each element's atoms, are −0.58 for N, 0.48 for H, 4.43 for La, 3.83 for S and −1.68 for O. A line's dipole needn't follow from the mean Born charges, since their principal values run from 0.27 to 1.08 for H, from 2.87 to 4.20 for S and from −3.40 to −0.78 for O.", "An imaginary frequency means that in r²SCAN the crystal would distort along that vibration. Moving the atoms along the vibration at 104i cm⁻¹ would lower the space group to P2_1."]}, "run_times": {"this_property": ["r²SCAN DFPT Γ-point phonons, permittivity and Born charges with their ground state (32 atoms, 36 k-points, further k-points of its own for the field's response): 71 s on 16 vCPUs (AMD EPYC)."]}}